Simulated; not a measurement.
{"property": "core-level binding energies and their shifts (XPS)", "surface": "hydroxylated monoclinic HfO₂(-111), with 2.3 terminal OH and 2.3 bridging OH per nm²", "species": "What this step leaves on the surface.", "step": "Later ligand exchange, on hydroxylated monoclinic HfO₂(-111), with 2.3 terminal OH and 2.3 bridging OH per nm²: first Hf(NMe₂)₄ binds at O–H and loses NMe₂ as HNMe₂; then the grafted group loses NMe₂ as HNMe₂ to another O–H; and in this step the grafted group loses NMe₂ as HNMe₂ to another O–H", "equation": "O–H* + (O)₂Hf(NMe₂)₂* → (O)₃Hf(NMe₂)* + HNMe₂", "notation": "A star marks what is bound to the surface. The atoms before a grafted atom count the surface's hydrogens that its ligands have taken, and it may be bonded to more. NMe₂ is dimethylamido.", "molecules": ["Hf(NMe₂)₄, tetrakis(dimethylamido)hafnium (TDMAH)", "HNMe₂, dimethylamine"], "structure_from": "r²SCAN+rVV10 in our DFT code relaxed it, after a search with a learned potential. In that functional the step's energy is +1.10 eV, where a negative one is downhill. That doesn't show that the step occurs, and the product may have lower forms.", "series": ["Core levels after a step on several surfaces: first Hf(NMe₂)₄ binds at X–H and loses NMe₂ as HNMe₂; then the grafted group loses NMe₂ as HNMe₂ to another X–H; and in this step the grafted group loses NMe₂ as HNMe₂ to another X–H, changing the surface", "Core levels after a step on hydroxylated monoclinic HfO₂(-111), with 2.3 terminal OH and 2.3 bridging OH per nm²: first HfL₄ binds at O–H and loses L as HL; then the grafted group loses L as HL to another O–H; and in this step the grafted group loses L as HL to another O–H, changing the ligand L", "Core levels after a step on hydroxylated monoclinic HfO₂(-111), with 2.3 terminal OH and 2.3 bridging OH per nm²: first a precursor of Hf binds at O–H and loses NMe₂ as HNMe₂; then the grafted group loses NMe₂ as HNMe₂ to another O–H; and in this step the grafted group loses NMe₂ as HNMe₂ to another O–H, changing the rest of the precursor", "Core levels after a step on hydroxylated monoclinic HfO₂(-111), with 2.3 terminal OH and 2.3 bridging OH per nm²: Hf(NMe₂)₄ loses one NMe₂ after another, the first as it arrives from the gas, changing the number of ligands already lost"], "slab": "The slab was cut from the bulk crystal, with 3 trilayers, of which the lowest is held. Water was split on it, at places that were sought with the learned potential PET-MAD and ranked in r²SCAN+rVV10. Its back has the same ending, which is held too. Here its cell has 78 O, 37 Hf, 15 H, 2 C and N in all, on 1.31 nm², which makes 0.76 of the added species per nm². A terminal OH can lean over to bridge two Hf at almost no change of energy, so an adsorbate can move it. On the like face of ZrO₂ every OH is bridging.", "definition": "A binding energy is the energy that takes one electron out of that atom's core shell, with the other electrons relaxed and the nuclei held, as in the main line of an X-ray photoelectron spectrum (XPS). It counts from the clean face's vacuum level, with the substrate's own lines held where they are on the clean face, as spectra are aligned in practice. A measured spectrum counts from the sample's Fermi level, and so lies several eV lower, so it's the distances between the lines here, the substrate's included, that compare with one. A shift is this line less the other, so that a positive one is a higher binding energy. Its initial-state part is the change in the depth of the shell's Kohn–Sham level without a hole, and its final-state part is the rest, which is negative where the hole is better screened. Satellites, multiplets and vibrations are left out.", "method": "Plane-wave PAW DFT in VASP 6.6.1, in r²SCAN, HSE06 and PBEsol, all on that one structure, with a cutoff of 450 eV, real-space projectors, Gaussian smearing of 0.05 eV, the Γ point, and the Coulomb kernel cut off across the vacuum. The PAW files are O, Hf_sv_GW, H, C and N_GW. Each energy is the difference of two self-consistent total energies, with and without the hole (ΔSCF). The hole is spherical and has no spin, and the rest of the core is frozen. The runs have no spin. The electron leaves the slab. Our own classical correction turns the thin slab, with a hole in every cell, into a thick solid with one hole. It treats the hole as a charge in a layered dielectric (after Komsa and Pasquarello, Phys. Rev. Lett. 110, 095505, 2013), whose permittivity is the slab's own answer to a field in r²SCAN. With a hole the bands' fillings are held, with few or no empty bands, so VASP's warnings of too few bands and of their order are expected. The energy is minimised until a step gains under 3 meV, or for at most 16 steps (twice, if those still gain over 30), in PBEsol from the ground state's orbitals, and then in each other functional from the last one's. That aims at the state which grows out of the ground state, though where the hole pulls an empty level down, electrons can drift into it. Charges are Bader's, from critic2, and count the hole's own. They're only a rough guide to a shift, since a hole makes its atom's basin swell, and the border between two atoms of one element moves easily. So a species' gain of Bader electrons overstates what the hole draws from the slab, most of all where its atom is bonded to the surface. A bond here is a distance within about 0.4 Å of the sum of two covalent radii.", "scale": "The calculation gives only differences, so each functional is made to match one measured line of each element, which no shift depends on: Hf 4f7/2 at 14.2 eV from the Fermi level in hafnium (as given by the X-Ray Data Booklet), with HSE06 made to match r²SCAN on HfCl4 gas instead; N 1s at 405.52 eV in NH3 gas (as given by Jana and Herbert, 2023); C 1s at 290.84 eV in CH4 gas (as given by Wang and Chong, 2025); O 1s at 539.9 eV in H2O gas (as given by Ozaki et al., 2016). ", "known_errors": "Our lab check was on OH, water and small molecules on oxides, half of them on TiO₂. r²SCAN missed 14 measured shifts between two lines of one element in one sample by 0.30 eV on average, or 11% of their mean size (HSE06 by 0.31 eV and PBEsol by 0.29 eV), and by 1.1 at most, and had the right sign in 14 of the 14 of 0.2 eV or more. It missed 4 distances between lines of unlike elements by 0.34 eV on average, or 0.16% (HSE06 by 0.26 eV and PBEsol by 0.53 eV), and by 0.5 at most. That met our own marks. It had no case like this one, with such a species on this sort of substrate, so these values' errors may be larger. A transition metal's own line in a compound is less sure: r²SCAN missed 6 measured shifts of Ti, Cr, Fe and Co between gases by 0.45 eV on average, or 18% (HSE06 by 0.30 eV). The scale of Hf is set in a metallic crystal, and carries over to other materials less well. On such scales r²SCAN's binding energies of gases were off from measurements by -0.1 to +0.1 eV for Sn, -1.2 to -0.3 eV for Ti, -1.1 to -0.3 eV for Cr, +0.3 to +0.4 eV for Fe and +0.2 to +0.9 eV for Co (at most 0.3%), and no other element was tested. A distance between such a line and another element's has that error too, and shifts between like compounds should be surer. On the molecules by which we chose the PAW files, r²SCAN's shifts differed on average from those of all-electron PySCF, whose whole core relaxes, by 0.04 eV for Hf (2%; 3 molecules; 0.25 eV in the final-state part alone), 0.04 eV for N (1%; 8 molecules; 0.02 eV in the final-state part alone), 0.05 eV for C (1%; 10 molecules; 0.03 eV in the final-state part alone) and 0.03 eV for O (2%; 8 molecules; 0.05 eV in the final-state part alone). In tests on a few insulators and semiconductors, a line moved by 0.03 eV on average and 0.16 at most with the holes twice as far apart, at the same coverage (21 holes, in PBEsol); by 0.03 eV on average and 0.10 at most with a thicker slab (9 holes, in PBEsol); by 0.01 eV on average and 0.08 at most with a finer k-mesh (15 holes, in PBEsol); by 0.03 eV on average and 0.13 at most with a cutoff of 600 eV and exact projectors (9 holes, in r²SCAN). Between our thin slabs of one compound, the distance of the substrate's own lines from each other varies by up to about 0.4 eV (0.7 in SrTiO₃). No shift of a surface species from a free molecule was checked against measurements, and such a one also has the error of the face's vacuum level. The lines are for this coverage, and include the field of the species in the other cells. In three PBEsol tests outside metals, a quarter of the coverage moved a line by 0.14 to 0.37 eV, or 14 to 27% of the species' change to the vacuum level. A line also depends on its structure: bonds 0.02 Å shorter moved one molecule's Hf 4f by 0.22 eV.", "not_calculated": "The lines of 2 further sorts of atom in or beside the species.", "substrate": {"about": "Its own lines are of a hole on one atom near the clean slab's middle, which is only 5 Å under its outermost atoms, moved by their initial-state shifts to the mean of that element's atoms there.", "binding_energy_eV": {"Hf 4f7/2": {"r²SCAN": 21.33, "HSE06": 21.31, "PBEsol": 20.97}, "O 1s": {"r²SCAN": 535.2, "HSE06": 535.2, "PBEsol": 535.35}}, "standard_deviation_of_those_atoms'_levels_in_r²SCAN_eV": {"Hf": 0.05, "O": 0.21}, "electronic_permittivity_in_the_slab's_middle_in_r²SCAN": 4.5, "change_of_the_vacuum_level_from_the_clean_face's_in_r²SCAN_eV": -0.22}, "lines": [{"line": "Hf 4f7/2", "atom": "Hf1", "which_is": "Hf in C2H6HfN, bonded to N, and to 4 O of the surface", "atoms_like_it_with_itself": 1, "bond_lengths_ang": {"N": [2.03], "surface O": [1.89, 1.97, 2.07, 2.67]}, "height_over_the_clean_face's_outermost_heavy_atom_ang": 0.5, "binding_energy_eV": {"r²SCAN": 20.22, "HSE06": 20.2, "PBEsol": 19.95}, "shifts": [{"from": "the substrate's own line", "eV": {"r²SCAN": -1.1, "HSE06": -1.1, "PBEsol": -1.03}, "initial-state_part_in_r²SCAN_eV": -1.32, "final-state_part_in_r²SCAN_eV": 0.22}, {"from": "free Hf(NMe2)4's Hf bonded to 4 N", "eV": {"r²SCAN": 0.03, "HSE06": 0.01, "PBEsol": 0.03}, "initial-state_part_in_r²SCAN_eV": 0.72, "final-state_part_in_r²SCAN_eV": -0.69}], "in_r²SCAN": {"bader_charge_without_and_with_the_hole_e": [2.44, 2.54], "species'_gain_of_bader_electrons_with_the_hole": 0.59, "correction_for_the_hole's_images_already_included_eV": 2.68}}, {"line": "N 1s", "atom": "N2", "which_is": "N in C2H6HfN, bonded to 2 C and Hf", "atoms_like_it_with_itself": 1, "bond_lengths_ang": {"C": [1.44, 1.45], "Hf": [2.03]}, "height_over_the_clean_face's_outermost_heavy_atom_ang": 2.4, "binding_energy_eV": {"r²SCAN": 402.47, "HSE06": 402.53, "PBEsol": 402.62}, "shifts": [{"from": "free Hf(NMe2)4's N bonded to 2 C and Hf", "eV": {"r²SCAN": -0.49, "HSE06": -0.48, "PBEsol": -0.51}, "initial-state_part_in_r²SCAN_eV": 0.25, "final-state_part_in_r²SCAN_eV": -0.74}], "in_r²SCAN": {"bader_charge_without_and_with_the_hole_e": [-1.33, -1.2], "species'_gain_of_bader_electrons_with_the_hole": 0.24, "correction_for_the_hole's_images_already_included_eV": 2.94}}, {"line": "C 1s", "atom": "C3", "which_is": "C in C2H6HfN, bonded to 3 H and N", "atoms_like_it_with_itself": 2, "bond_lengths_ang": {"H": [1.09, 1.1, 1.1], "N": [1.44]}, "height_over_the_clean_face's_outermost_heavy_atom_ang": 3.6, "binding_energy_eV": {"r²SCAN": 290.45, "HSE06": 290.5, "PBEsol": 290.41}, "shifts": [{"from": "free Hf(NMe2)4's C bonded to 3 H and N (the mean of 8 such atoms, at 290.92 eV in r²SCAN, which lie from 290.85 to 290.98)", "eV": {"r²SCAN": -0.46, "HSE06": -0.44, "PBEsol": -0.48}, "initial-state_part_in_r²SCAN_eV": 0.16, "final-state_part_in_r²SCAN_eV": -0.62}], "in_r²SCAN": {"bader_charge_without_and_with_the_hole_e": [0.42, -0.73], "species'_gain_of_bader_electrons_with_the_hole": 0.16, "range_of_the_like_atoms'_initial-state_shifts_from_this_one_eV": [0.0, 0.21], "correction_for_the_hole's_images_already_included_eV": 3.11}}, {"line": "O 1s", "atom": "O4", "which_is": "surface O bonded to 3 Hf, and to Hf of the species", "atoms_like_it_with_itself": 1, "bond_lengths_ang": {"Hf": [2.07, 2.1, 2.18], "species Hf": [2.67]}, "height_over_the_clean_face's_outermost_heavy_atom_ang": -2.1, "binding_energy_eV": {"r²SCAN": 534.76, "HSE06": 534.76, "PBEsol": 534.9}, "shifts": [{"from": "the substrate's own line", "eV": {"r²SCAN": -0.45, "HSE06": -0.44, "PBEsol": -0.45}, "initial-state_part_in_r²SCAN_eV": -0.46, "final-state_part_in_r²SCAN_eV": 0.01}], "in_r²SCAN": {"bader_charge_without_and_with_the_hole_e": [-1.33, -0.81], "correction_for_the_hole's_images_already_included_eV": 2.38}}, {"line": "Hf 4f7/2", "atom": "Hf5", "which_is": "surface Hf bonded to 6 O", "atoms_like_it_with_itself": 1, "bond_lengths_ang": {"O": [2.04, 2.06, 2.08, 2.09, 2.1, 2.18]}, "height_over_the_clean_face's_outermost_heavy_atom_ang": -2.1, "binding_energy_eV": {"r²SCAN": 21.3, "HSE06": 21.3, "PBEsol": 20.94}, "shifts": [{"from": "the substrate's own line", "eV": {"r²SCAN": -0.03, "HSE06": 0.0, "PBEsol": -0.03}, "initial-state_part_in_r²SCAN_eV": -0.13, "final-state_part_in_r²SCAN_eV": 0.1}], "in_r²SCAN": {"bader_charge_without_and_with_the_hole_e": [2.59, 2.73], "correction_for_the_hole's_images_already_included_eV": 2.32}}, {"line": "O 1s", "atom": "O6", "which_is": "surface O bonded to 2 Hf, and to Hf of the species", "atoms_like_it_with_itself": 1, "bond_lengths_ang": {"Hf": [2.13, 2.15], "species Hf": [2.07]}, "height_over_the_clean_face's_outermost_heavy_atom_ang": -0.6, "binding_energy_eV": {"r²SCAN": 535.17, "HSE06": 535.19, "PBEsol": 535.29}, "shifts": [{"from": "the substrate's own line", "eV": {"r²SCAN": -0.03, "HSE06": -0.01, "PBEsol": -0.06}, "initial-state_part_in_r²SCAN_eV": -0.13, "final-state_part_in_r²SCAN_eV": 0.1}], "in_r²SCAN": {"bader_charge_without_and_with_the_hole_e": [-1.32, -0.79], "correction_for_the_hole's_images_already_included_eV": 2.48}}, {"line": "O 1s", "atom": "O7", "which_is": "surface O bonded to Hf, and to Hf of the species", "atoms_like_it_with_itself": 2, "bond_lengths_ang": {"Hf": [2.02], "species Hf": [1.89]}, "height_over_the_clean_face's_outermost_heavy_atom_ang": 0.3, "binding_energy_eV": {"r²SCAN": 534.34, "HSE06": 534.31, "PBEsol": 534.5}, "shifts": [{"from": "the substrate's own line", "eV": {"r²SCAN": -0.87, "HSE06": -0.88, "PBEsol": -0.85}, "initial-state_part_in_r²SCAN_eV": -1.01, "final-state_part_in_r²SCAN_eV": 0.14}], "in_r²SCAN": {"bader_charge_without_and_with_the_hole_e": [-1.22, -0.72], "range_of_the_like_atoms'_initial-state_shifts_from_this_one_eV": [0.0, 0.22], "correction_for_the_hole's_images_already_included_eV": 2.59}}], "agreement_of_the_functionals": {"shifts_whose_sign_they_agree_on": 5, "shifts_whose_sign_they_disagree_on": 0, "other_shifts_within_0.1_eV_of_zero_in_one_or_more": 3, "their_mean_span": "0.04 eV, or 8% of the shifts' mean size"}, "clean_face's_top_atoms'_binding_energies_in_r²SCAN_eV": ["O bonded to H and Hf, 0.0 Å deep: 535.96", "Hf bonded to 7 O, 1.9 Å deep: 21.28", "Hf bonded to 7 O, 2.2 Å deep: 21.59", "O bonded to H and 2 Hf, 0.6 Å deep: 536.22", "O bonded to 3 Hf, 1.3 Å deep: 534.75", "O bonded to 3 Hf, 1.2 Å deep: 535.15", "Hf bonded to 6 O, 1.9 Å deep: 21.52", "O bonded to 4 Hf, 2.8 Å deep: 535.51", "O bonded to 3 Hf, 2.0 Å deep: 534.75", "O bonded to 3 Hf, 1.7 Å deep: 535.11", "O bonded to 3 Hf, 3.2 Å deep: 535.19"], "structure": {"about": "In Å, with z along the outward normal. The atoms with lines are numbered, and the rest of the species and the slab's nearest atoms follow.", "cell_ang": [[11.87, 0.0, 0.0], [-4.945, 11.033, 0.0], [0.0, 0.0, 26.0]], "atoms": ["Hf1 0.00 0.00 0.00", "N2 0.34 0.43 1.95", "C3 -0.46 0.29 3.14", "O4 -0.22 -0.45 -2.62", "Hf5 -4.59 1.38 -2.62", "O6 0.00 1.75 -1.11", "O7 -1.67 -0.86 -0.22", "C 1.67 0.95 2.23", "H 0.01 -0.39 3.87", "H -0.60 1.26 3.65", "H -1.44 -0.11 2.90", "H 1.63 1.95 2.68", "H 2.25 1.05 1.30", "H 2.24 0.29 2.90", "O 1.37 -1.24 -0.69", "Hf -2.16 -1.10 -2.16", "O -2.78 1.15 -1.72", "O -6.46 0.76 -1.99", "Hf 1.15 1.10 -2.78", "O -4.97 1.33 -4.67", "O -5.66 3.15 -2.30", "O -4.17 -0.62 -3.07", "Hf -1.56 2.85 -2.09", "O -3.33 2.99 -3.37", "Hf 0.98 -2.26 -2.43", "O 2.25 -0.74 -3.34", "O -0.94 -2.91 -2.09", "O -0.57 2.16 -3.66", "O -2.14 -1.48 -4.31", "O -0.18 4.49 -1.97", "O -3.42 -2.67 -1.67", "O 0.63 -2.36 -4.66", "O -8.93 1.03 -1.67", "O 2.06 3.02 -3.12", "O 1.41 1.17 -4.90", "Hf -7.68 2.53 -2.39", "Hf -3.79 -0.56 -5.19", "Hf -3.68 2.91 -5.47"]}, "run_times": ["the ground state of a slab in VASP, in PBEsol and then r²SCAN and then HSE06, with its answer to a field (133 atoms): 3,785 s on 16 vCPUs (AMD EPYC).", "a core hole of a slab in VASP, in PBEsol and then r²SCAN and then HSE06, 7 runs (133 atoms): 1,688 to 3,555 s each on 16 vCPUs (AMD EPYC, Intel Xeon)."]}